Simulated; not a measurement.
{"formula": "Th3Si2", "space_group": "P4/mbm", "property": "relaxed structure and ground state", "method": {"name": "r²SCAN-L", "program": "VASP 6.6.1", "in_general": "The crystal is relaxed with density functional theory in VASP, a plane-wave PAW code, using r²SCAN-L, a meta-GGA functional that takes the density's Laplacian in place of the orbitals' kinetic energy, with spin. DFT starts from a learned potential's guess (PET-MAD or PET-OMat) where that lies near the starting structure, and from the starting structure too where the guess goes far. A few collinear magnetic orders are tried wherever a moment survives, and the relaxation keeps the starting symmetry unless such an order lowers it. All this is at 0 K, for perfectly ordered crystals, without zero-point energy, spin–orbit coupling, a Hubbard U or long-range dispersion forces. VASP gives the energies, forces and stresses, and our own optimiser moves the atoms and the cell, with the stress corrected for the finite cutoff. With moments it converges badly in VASP at these settings. In our tests on 16 small magnets a tenth of its runs failed, and only four crystals had a result after four or more hours on 16 CPUs. Four elements that it doesn't take here converged in it to energies that seem too low by over 0.1 eV per atom, and a compound could do the same.", "caveats": ["In our tests this functional took one or more elements, which it isn't run on, to energies that seem too low by over 0.1 eV per atom. A compound could do the same."]}, "notes": ["Thorium has no stable isotope, so this crystal is radioactive."], "values": {"volume_Å3_per_atom": 25.83, "density_g_per_cm3": 9.67, "formation_energy_eV_per_atom": -0.657, "band_gap_eV": 0.0, "magnetic_order": "none"}, "structure": {"cell": {"a": 7.872, "c": 4.169}, "sites": [["Th", "2a", 0, 0, 0], ["Th", "4h", 0.18, 0.68, 0.5], ["Si", "4g", 0.3869, 0.8869, 0]], "relaxed_in": "r²SCAN-L", "starting_structure": "a calculated one from the Materials Project", "before_relaxation": {"space_group": "P4/mbm", "cell": {"a": 7.867, "c": 4.156}, "sites": [["Th", "2a", 0, 0, 0], ["Th", "4h", 0.1811, 0.6811, 0.5], ["Si", "4g", 0.3875, 0.8875, 0]]}}, "notes_on_the_results": {"notes": ["Relaxed Th₃Si₂: space group P4/mbm, 10 atoms in the primitive cell, 25.83 Å³ per atom, 9.67 g/cm³", "Neighbours: Th1 has 4 Si at 3.17 Å and 8 Th at 3.56 Å. Th2 has 6 Si (2 at 3.11 and 4 at 3.15 Å) and 11 Th (4 at 3.56 and 7 at 4.01 to 4.17 Å). Si has 1 Si at 2.52 Å and 8 Th (2 at 3.11, 4 at 3.15 and 2 at 3.17 Å).", "Formation energy: −0.657 eV per atom, from fcc Th (space group Fm-3m) and Si (space group Fd-3m).", "Magnetism: no moments. No lower state came from starting with parallel spins.", "Band gap (r²SCAN-L): none, so it is a metal. The density of states at the Fermi level, averaged over about 0.1 eV, is 0.91 per eV per atom."]}, "run_times": {"this_calculation": ["The learned potential PET-MAD, first guess at the structure, which DFT may not use (10 atoms): 13 s on 4 vCPUs (AMD EPYC).", "VASP, r²SCAN-L single point, 4 runs (10 atoms): from 6.7 min (90 k-points, light settings) to 57 min (24 k-points, spin-polarised, light settings) on 4 vCPUs (AMD EPYC), summing to 1.8 h.", "The learned potential PET-OMat, finite-difference Hessian to precondition DFT's relaxation (10 atoms): 9 s on 4 vCPUs (AMD EPYC).", "VASP, r²SCAN-L relaxation (10 atoms, 80 k-points, 4 steps): 14 min on 16 vCPUs (AMD EPYC).", "VASP, r²SCAN-L single point with band energies (10 atoms, 180 k-points, bands at 72 k-points): 4.1 min on 16 vCPUs (AMD EPYC).", "Together these used 12 vCPU-hours."]}}